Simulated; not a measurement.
{"formula": "BiPtInO6", "space_group": "P4_2nm", "property": "electric field gradients and quadrupole couplings", "method": {"name": "r²SCAN", "program": "dft", "known_error": "In our tests on 74 crystals, 83 quadrupole couplings of various elements lay typically 10% from the measured ones, and within 25% four times in five, though small ones can be far off."}, "notes": ["The gradients are for atoms at rest. Vzz is the tensor's principal value of largest size. A coupling is the size of eQVzz/h, for the isotope's tabulated quadrupole moment Q (Stone, IAEA, INDC(NDS)-0833, 2021, and for Bi arXiv:2503.19488). A site's number counts its element's sites in the structure's order. The gradients are calculated with harder PAW data than usual, which can change the gradients at elements other than Bi by about a tenth.", "Spin–orbit coupling is left out, which can move the gradients at and beside Bi, Pt and In. In our tests it moved some heavy elements' by next to nothing, and Bi's in Bi₂Se₃ by over half."], "caution": "Some of these results are doubtful; see the notes after them.", "values": {"sites": {"Bi": {"Vzz_1e21_V_per_m2": 13.7, "asymmetry": 0.71, "Vzz_axis": "at right angles to c", "isotope": "209Bi", "quadrupole_coupling_size_MHz": 140, "highest_NQR_line_MHz": 22.3}, "Pt": {"Vzz_1e21_V_per_m2": null}, "In": {"Vzz_1e21_V_per_m2": 6.36, "asymmetry": 0.74, "isotope": "115In", "quadrupole_coupling_size_MHz": 119, "highest_NQR_line_MHz": 18.9}, "O1": {"Vzz_1e21_V_per_m2": -13.9, "asymmetry": 0.71, "isotope": "17O", "quadrupole_coupling_size_MHz": 8.6, "highest_NQR_line_MHz": 2.39}, "O2": {"Vzz_1e21_V_per_m2": -15.1, "asymmetry": 0.48, "isotope": "17O", "quadrupole_coupling_size_MHz": 9.38, "highest_NQR_line_MHz": 2.7}, "O3": {"Vzz_1e21_V_per_m2": -15.5, "asymmetry": 0.69, "isotope": "17O", "quadrupole_coupling_size_MHz": 9.58, "highest_NQR_line_MHz": 2.67}}}, "structure": {"cell": {"a": 4.788, "c": 9.829}, "sites": [["Bi", "2a", 0, 0, 0], ["Pt", "2a", 0, 0, 0.3343], ["In", "2a", 0, 0, 0.6691], ["O", "4c", 0.1858, 0.1858, 0.4937], ["O", "4c", 0.1854, 0.1854, 0.1765], ["O", "4c", 0.2037, 0.2037, 0.835]], "relaxed_in": "r²SCAN", "starting_structure": "a calculated one from the Alexandria database"}, "ground_state": {"method": "r²SCAN", "program": "dft", "energy_above_hull_meV_per_atom": 79, "magnetic_order": "none"}, "notes_on_the_results": {"notes": ["In 10²¹ V/m², Vzz comes out as −7.6 (asymmetry 0.01) at Pt. That isn't given as a value, since it's what is left of large parts that cancel, on which our codes have disagreed.", "By Löwdin's projections, Bi's p orbital along the axis of Vzz holds 0.53 electrons, and the two across it 0.55 each on average. These counts move charge from anions to cations, so they compare only between sites with like neighbours, and to about 0.03 electron. In our tests an imbalance of under 0.2 electron followed the gradient poorly.", "At In, O1, O2 and O3, a coarser mesh of k-points may change the gradient by up to a quarter, or by 0.04 × 10²¹ V/m² where it is small.", "The remaining notes are on the crystal's structure and ground state.", "The ground state's bands, in r²SCAN, touch or overlap only slightly, and that functional can close a real gap.", "Spin–orbit coupling takes the ground state's density of states at the Fermi level from 0.04 to 0.00 per eV per atom."]}, "run_times": {"this_property": ["r²SCAN single point with electric field gradients (18 atoms, 968 k-points, 800 eV cutoff): 48 s on 16 vCPUs (AMD EPYC).", "r²SCAN single point with electric field gradients (18 atoms, 384 k-points, 800 eV cutoff): 95 s on 4 vCPUs (AMD EPYC).", "r²SCAN single point (18 atoms, 384 k-points): 47 s on 4 vCPUs (AMD EPYC).", "Together these used 22 vCPU-minutes."]}}